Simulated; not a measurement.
{"formula": "HfPdAu4", "space_group": "C2/m", "property": "Bader charges", "method": {"name": "r²SCAN, with Bader's analysis of the density", "program": "our DFT code", "known_error": "In our tests on over 100 crystals, our DFT code's and VASP's mean charges of an element differed by 0.01 e in the median, and by about 0.3 e at most, in perchlorates, where our DFT code's match a calculation with all the electrons."}, "notes": ["Sites are numbered by element in the order of the structure's list, and are given only where an element's atoms differ by 0.05 e or more.", "A Bader charge is not an oxidation state: in a salt it's usually smaller, and in an alloy it also counts how the atoms share the space.", "Our own script averages the atoms' charges, and gives any maximum of the density on a bond between two like atoms of a non-metal or metalloid to those atoms.", "Electrons between the atoms, as in an electride, count as an atom's unless the density has a maximum there.", "The values leave out spin–orbit coupling."], "structure": {"cell": {"a": 5.079, "b": 8.718, "c": 5.068, "beta": 112.55}, "sites": [["Hf", "2a", 0, 0, 0], ["Pd", "2d", 0, 0.5, 0.5], ["Au", "4g", 0, 0.3347, 0], ["Au", "4h", 0, 0.1631, 0.5]], "relaxed_in": "r²SCAN", "starting_structure": "a calculated one from the Alexandria database"}, "values": {"mean_charges_e": {"Hf": 1.91, "Pd": -0.19, "Au": -0.43}, "charges_of_unlike_sites_e": {"Au1": -0.53, "Au2": -0.33}, "mean_basin_volumes_Å3": {"Hf": 12.7, "Pd": 16.3, "Au": 18.7}}, "ground_state": {"method": "r²SCAN", "program": "our DFT code", "energy_above_hull_meV_per_atom": 46, "magnetic_order": "none"}, "run_times": {"this_property": ["Our DFT code, r²SCAN single point with Bader charges (6 atoms, 864 k-points): 37 s on 4 vCPUs (AMD EPYC)."]}}